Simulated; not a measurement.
{"material": "amorphous SiO₂/largely crystalline HfO₂ with an oxide layer of V, at 10.9×10¹⁴ cations/cm²", "family": "thinner and thicker dipole layers between amorphous silica and largely crystalline hafnia", "design": {"dopant": "V", "codopant": null, "share": 50, "cations": 12}, "added_cations_1e14_per_cm2": {"V": 10.88}, "method": "Learned potentials made this structure. NEP89 quenched the two films, and PET-MAD relaxed them, and then, with every mass set to 25 u, melted the middle of the stack at 5000 K, held it at 3200 K for 4.5 ps, cooled it to 1400 K in 9 ps and then to 100 K, and relaxed it. r²SCAN at 500 eV (PAW, Γ point, dipole correction) then relaxed it for up to 12 steps, towards 0.12 eV/Å. Atoms tagged 0 stayed where the potentials put them, and those tagged 2 moved as one body. The undoped stacks' and crystalline oxides' values were calculated beforehand in the DFT code, with the same PAW files. A threshold shift is the vacuum step of a blank, which is the same stack with a layer of HfO₂, less this stack's. Each film's order is measured by the strongest Bragg peak of its outermost 12 cations, which is 1 in a perfect crystal. With only that many atoms, even a glass has a sizeable peak by chance. They are mostly atoms that are held during the melt, so either film can be less ordered nearer the layer. A cell counts only if a chain of bonds to oxygen joins the silica to the hafnia. By our own rule, a bond is within 1.25 times the sum of two covalent radii, or 3.1 Å for Ag, Cd, Hg, Tl, Pb, Bi and Po. This test wasn't applied to the blank's cells, or to those of the check against measurements. The blank's layer has as many cations as this one. What HSE06 adds to the blank is taken from a blank with eight.", "check_against_measurements": "At this dose the method failed its check. With La, Al and Y, mean shifts from the blank were 0.37 V off, where predicting no shift gives 0.29, though the three came out in the measured order. From the stack with no layer, which wasn't the check's zero, they were 0.20 V off. The measured values were interpolated or scaled from other doses, and the other elements and quantities are unchecked at this one. No measured shift was compared for V.", "limits": "There is no silicon channel, gate metal or fixed charge, and the layer was put at the interface by hand. The potentials have no explicit long-range electrostatics. PET-MAD's energies favour large dipoles more than r²SCAN's do, so it probably exaggerates differences between layers. The slab's free faces can set its gap. The melt's height is fixed by an assumed volume for each oxide, which the added thickness mostly repeats.", "zero_of_the_shifts": "The blank only adds HfO₂ to HfO₂, which should shift nothing, yet its vacuum step lies 0.41 ± 0.05 V from that of the stack with no layer, for an unknown cause. So the zero of these shifts is unsure by about that much, and those from the blank were mostly more negative than the measured ones.", "threshold_shift_of_all_cells_V": {"mean": -0.652, "standard_error": 0.079, "cells": 111, "mean_from_the_stack_with_no_layer": -0.259}, "r2SCAN": {"vacuum_step_hafnia_less_silica_eV": -0.694, "slab_gap_eV": 1.349, "highest_filled_state_shares": {"Si": 0.0, "O": 0.94, "Hf": 0.05, "V": 0.01}, "lowest_empty_state_shares": {"Si": 0.0, "O": 0.22, "Hf": 0.0, "V": 0.78}, "threshold_shift_V": -1.103, "largest_force_left_eV_per_angstrom": 0.077, "dopants": {"V": {"effective_coordination_number": 3.79, "oxygen_bond_angstrom": 1.715, "share_of_its_oxygens_on_Si": 0.1, "share_of_its_oxygens_on_Hf": 0.49}}, "strongest_Bragg_peak_of_the_outermost": {"Hf": 1.0, "Si": 0.49}, "fewest_bonds_to_cut_to_part_the_films": 4, "Si_O_Si_bridges": 46, "oxygens_on_one_Si": 4, "O_O_bonds": 0}, "structure_from_the_learned_potentials": {"cell_angstrom": [10.5, 10.5, 32.0], "elements": "Si O Si O O O O Si Si Si O Si Si O O O O O Si O O O Si Si O O Si O O Si Si O Si O O O O O Si O O Si O O O O O Si Si O O O O Si Si O O O O O O Si Si O O O O Si O Si O O O Hf Hf O Hf Hf O Hf Hf O O O O O O O O O Hf Hf Hf O O O O O O O Hf Hf Hf Hf O O O O Hf O O O Hf O O Hf O O O O O Hf O O O O O Hf O O O O Hf O Hf Hf Hf Hf O O O O O Hf O O O V V O O V O V O V O V O O O O V O O O O O O V O V O O O O O V O V O O O O O V", "tags": "111110010000110110011101010101100001001110000101001011000001110010111011222111211211211111222111121211121212111112122212112122121112111112111221111111111111111111111111111111111111111111", "positions_angstrom": [[6.12, 5.982, 9.5], [9.342, 9.603, 12.413], [1.603, 4.319, 10.569], [3.36, 1.663, 12.054], [4.977, 10.374, 11.075], [4.228, 0.771, 6.03], [3.615, 0.023, 8.385], [0.652, 6.849, 9.987], [8.544, 1.323, 6.146], [1.654, 8.799, 6.651], [7.317, 7.693, 6.128], [6.32, 3.353, 6.183], [7.092, 7.017, 11.992], [7.328, 3.029, 10.122], [10.498, 6.438, 8.572], [6.823, 5.818, 10.951], [8.032, 3.942, 12.633], [3.289, 8.769, 6.482], [4.272, 9.977, 7.0], [4.783, 6.912, 9.549], [0.73, 0.74, 12.229], [8.608, 7.081, 12.513], [1.027, 1.058, 5.862], [5.967, 3.065, 9.205], [3.034, 5.487, 8.047], [4.799, 2.199, 9.887], [7.544, 6.204, 6.77], [10.427, 7.985, 10.842], [8.376, 9.32, 8.011], [4.77, 1.466, 11.323], [7.535, 2.702, 11.715], [3.107, 3.1, 7.157], [0.102, 6.146, 6.992], [7.594, 2.522, 5.598], [7.888, 10.376, 5.731], [8.704, 1.61, 11.923], [9.104, 5.886, 6.463], [1.35, 9.315, 8.192], [1.86, 1.597, 11.481], [9.774, 0.232, 9.98], [2.208, 7.267, 9.796], [2.081, 4.222, 7.692], [1.308, 1.248, 7.467], [0.946, 4.78, 6.684], [2.177, 1.953, 5.084], [1.324, 3.115, 11.562], [8.712, 1.345, 7.791], [6.496, 9.848, 11.143], [7.343, 9.203, 6.731], [6.665, 4.953, 6.19], [6.045, 2.111, 12.167], [1.139, 9.95, 5.604], [7.25, 0.152, 9.94], [3.351, 6.16, 9.491], [8.544, 0.18, 8.915], [5.803, 9.532, 7.122], [6.145, 2.661, 7.661], [0.892, 7.412, 6.342], [7.179, 6.339, 8.349], [6.19, 6.921, 13.346], [1.363, 3.75, 9.064], [9.76, 0.438, 11.617], [2.012, 0.276, 8.579], [4.918, 3.121, 5.346], [0.554, 5.502, 10.904], [10.025, 1.533, 5.502], [1.909, 0.955, 10.006], [9.867, 8.089, 12.359], [5.458, 4.573, 9.137], [3.613, 2.255, 5.857], [3.102, 4.976, 10.615], [6.727, 8.272, 11.022], [1.985, 9.564, 25.067], [8.991, 7.892, 26.198], [0.252, 5.456, 24.589], [0.281, 6.106, 22.691], [8.993, 2.483, 23.899], [6.37, 10.445, 18.793], [9.0, 4.466, 25.095], [3.924, 3.264, 21.214], [5.432, 7.651, 22.327], [7.242, 6.648, 26.326], [0.826, 4.586, 19.016], [7.054, 0.99, 23.807], [5.489, 1.5, 25.772], [7.009, 6.09, 22.672], [6.533, 9.408, 20.39], [5.61, 4.193, 20.935], [2.385, 1.694, 21.938], [5.143, 9.634, 22.499], [3.732, 0.165, 25.605], [7.233, 0.164, 25.616], [5.488, 7.901, 26.191], [10.19, 8.813, 22.274], [3.845, 3.608, 23.381], [10.075, 7.948, 18.703], [4.227, 0.102, 19.434], [3.744, 9.087, 26.908], [0.444, 10.168, 17.594], [8.992, 1.496, 25.788], [1.292, 6.743, 18.504], [3.587, 10.481, 21.485], [2.412, 10.449, 18.286], [3.752, 5.459, 24.588], [3.729, 6.477, 22.738], [1.99, 1.5, 25.77], [7.261, 1.36, 20.026], [1.98, 6.994, 24.391], [7.174, 5.353, 20.765], [3.747, 1.149, 23.901], [5.186, 1.628, 21.841], [4.387, 3.126, 15.833], [2.053, 2.481, 23.929], [5.502, 4.473, 25.085], [9.653, 10.47, 20.036], [0.231, 0.162, 25.615], [5.482, 6.993, 24.385], [3.741, 6.646, 26.328], [4.574, 0.282, 13.899], [0.237, 9.082, 26.916], [1.212, 6.668, 20.527], [6.917, 0.289, 21.836], [7.231, 9.085, 26.916], [2.466, 8.407, 18.428], [2.001, 4.47, 25.086], [0.242, 6.642, 26.334], [7.272, 3.484, 23.542], [7.256, 5.457, 24.587], [0.19, 3.571, 23.308], [8.694, 5.162, 16.246], [8.762, 3.98, 20.821], [5.49, 9.565, 25.056], [4.264, 7.53, 19.229], [7.553, 8.735, 22.627], [0.429, 4.657, 21.169], [0.469, 0.424, 21.645], [5.502, 2.51, 24.029], [1.988, 7.896, 26.196], [0.686, 6.735, 16.376], [6.266, 9.508, 15.405], [0.379, 1.058, 23.742], [8.994, 6.989, 24.39], [8.985, 9.56, 25.07], [1.958, 7.516, 22.253], [2.262, 4.331, 21.516], [4.364, 7.531, 15.348], [6.779, 4.651, 14.701], [0.685, 6.439, 14.724], [8.984, 2.281, 20.134], [0.192, 2.364, 20.717], [8.846, 1.263, 22.127], [8.932, 7.716, 22.512], [0.406, 7.78, 13.571], [7.333, 5.149, 17.181], [6.683, 1.729, 14.946], [2.047, 3.505, 18.276], [5.489, 1.141, 17.288], [9.667, 9.586, 18.528], [2.023, 9.535, 22.443], [4.371, 5.049, 14.187], [3.424, 3.245, 19.223], [8.798, 6.84, 21.08], [5.648, 5.951, 14.722], [3.227, 6.027, 18.655], [2.117, 5.665, 14.394], [8.078, 9.868, 17.873], [6.047, 6.161, 16.528], [3.626, 8.248, 20.995], [1.79, 10.489, 20.148], [2.96, 4.105, 15.101], [9.136, 2.463, 18.574], [8.605, 4.26, 14.327], [3.472, 9.944, 16.431], [5.762, 6.842, 20.448], [5.349, 8.608, 17.825], [7.649, 5.634, 18.738], [1.651, 1.94, 17.915], [4.768, 8.912, 16.18], [10.043, 5.282, 14.136], [5.836, 2.42, 16.308], [9.108, 2.883, 14.853], [6.934, 10.149, 12.698], [2.206, 2.984, 14.32], [6.764, 3.47, 17.326], [2.255, 4.29, 16.711], [6.13, 0.22, 14.142]]}, "structure_after_r2SCAN": {"cell_angstrom": [10.5, 10.5, 32.0], "elements": "Si O Si O O O O Si Si Si O Si Si O O O O O Si O O O Si Si O O Si O O Si Si O Si O O O O O Si O O Si O O O O O Si Si O O O O Si Si O O O O O O Si Si O O O O Si O Si O O O Hf Hf O Hf Hf O Hf Hf O O O O O O O O O Hf Hf Hf O O O O O O O Hf Hf Hf Hf O O O O Hf O O O Hf O O Hf O O O O O Hf O O O O O Hf O O O O Hf O Hf Hf Hf Hf O O O O O Hf O O O V V O O V O V O V O V O O O O V O O O O O O V O V O O O O O V O V O O O O O V", "tags": "111110010000110110011101010101100001001110000101001011000001110010111011222111211211211111222111121211121212111112122212112122121112111112111221111111111111111111111111111111111111111111", "positions_angstrom": [[6.091, 5.977, 9.473], [9.274, 9.589, 12.425], [1.572, 4.29, 10.561], [3.32, 1.66, 12.056], [4.917, 10.378, 11.008], [4.228, 0.771, 6.03], [3.615, 0.023, 8.385], [0.599, 6.822, 10.017], [8.544, 1.323, 6.146], [1.654, 8.799, 6.651], [7.317, 7.693, 6.128], [6.32, 3.353, 6.183], [6.935, 6.983, 11.989], [7.281, 2.984, 10.118], [10.498, 6.438, 8.572], [6.801, 5.794, 10.912], [7.89, 3.91, 12.63], [3.289, 8.769, 6.482], [4.272, 9.977, 7.0], [4.747, 6.9, 9.54], [0.691, 0.704, 12.233], [8.416, 7.12, 12.593], [1.027, 1.058, 5.862], [5.93, 3.061, 9.198], [3.034, 5.487, 8.047], [4.737, 2.221, 9.869], [7.544, 6.204, 6.77], [10.303, 7.907, 10.879], [8.376, 9.32, 8.011], [4.714, 1.463, 11.293], [7.464, 2.653, 11.711], [3.107, 3.1, 7.157], [0.102, 6.146, 6.992], [7.594, 2.522, 5.598], [7.888, 10.376, 5.731], [8.654, 1.586, 11.93], [9.104, 5.886, 6.463], [1.35, 9.315, 8.192], [1.819, 1.568, 11.489], [9.756, 0.224, 9.994], [2.158, 7.251, 9.839], [2.081, 4.222, 7.692], [1.308, 1.248, 7.467], [0.946, 4.78, 6.684], [2.177, 1.953, 5.084], [1.276, 3.082, 11.54], [8.712, 1.345, 7.791], [6.421, 9.823, 11.116], [7.343, 9.203, 6.731], [6.665, 4.953, 6.19], [5.985, 2.06, 12.152], [1.139, 9.95, 5.604], [7.239, 0.11, 9.943], [3.311, 6.157, 9.504], [8.544, 0.18, 8.915], [5.803, 9.532, 7.122], [6.145, 2.661, 7.661], [0.892, 7.412, 6.342], [7.179, 6.339, 8.349], [5.927, 6.776, 13.252], [1.357, 3.734, 9.05], [9.716, 0.418, 11.634], [2.012, 0.276, 8.579], [4.918, 3.121, 5.346], [0.513, 5.459, 10.902], [10.025, 1.533, 5.502], [1.894, 0.927, 10.015], [9.726, 8.05, 12.39], [5.436, 4.571, 9.104], [3.613, 2.255, 5.857], [3.066, 4.962, 10.616], [6.595, 8.238, 11.005], [1.402, 8.993, 25.027], [8.408, 7.322, 26.157], [-0.331, 4.885, 24.549], [-0.283, 5.552, 22.648], [8.416, 1.935, 23.883], [5.872, 9.999, 18.732], [8.418, 3.895, 25.054], [3.385, 2.792, 21.199], [4.839, 7.112, 22.331], [6.659, 6.076, 26.285], [0.375, 4.121, 18.915], [6.489, 0.439, 23.767], [4.906, 0.929, 25.732], [6.422, 5.544, 22.627], [6.054, 8.936, 20.298], [5.059, 3.718, 20.888], [1.795, 1.194, 21.931], [4.622, 9.113, 22.433], [3.149, -0.406, 25.564], [6.65, -0.407, 25.576], [4.906, 7.33, 26.151], [9.634, 8.268, 22.272], [3.265, 3.058, 23.343], [9.577, 7.512, 18.644], [3.73, -0.472, 19.395], [3.161, 8.516, 26.867], [-0.055, 9.767, 17.562], [8.409, 0.925, 25.747], [0.836, 6.34, 18.505], [3.033, 9.988, 21.485], [1.904, 10.049, 18.242], [3.169, 4.888, 24.547], [3.142, 5.924, 22.691], [1.408, 0.929, 25.729], [6.718, 0.904, 20.01], [1.397, 6.423, 24.35], [6.607, 4.905, 20.703], [3.171, 0.566, 23.846], [4.613, 1.116, 21.795], [4.047, 2.794, 15.674], [1.462, 1.929, 23.91], [4.919, 3.902, 25.044], [9.135, 9.988, 19.997], [-0.352, -0.409, 25.574], [4.899, 6.422, 24.345], [3.158, 6.074, 26.288], [4.366, 0.054, 13.806], [-0.346, 8.511, 26.876], [0.658, 6.196, 20.491], [6.383, -0.235, 21.786], [6.648, 8.514, 26.876], [1.952, 8.025, 18.392], [1.418, 3.899, 25.046], [-0.341, 6.071, 26.294], [6.689, 2.928, 23.508], [6.674, 4.886, 24.547], [-0.382, 3.024, 23.281], [8.362, 5.02, 16.252], [8.177, 3.511, 20.698], [4.908, 8.994, 25.015], [3.774, 7.227, 19.227], [6.998, 8.205, 22.593], [-0.131, 4.134, 21.1], [-0.079, -0.038, 21.603], [4.927, 1.945, 23.998], [1.405, 7.325, 26.156], [0.366, 6.499, 16.347], [5.889, 9.184, 15.392], [-0.207, 0.518, 23.714], [8.412, 6.418, 24.349], [8.402, 8.989, 25.03], [1.371, 7.006, 22.235], [1.694, 3.823, 21.436], [3.986, 7.222, 15.148], [6.505, 4.498, 14.632], [0.452, 6.282, 14.702], [8.411, 1.799, 20.075], [-0.384, 1.911, 20.692], [8.299, 0.755, 22.08], [8.373, 7.181, 22.498], [0.25, 7.681, 13.598], [6.92, 4.937, 17.082], [6.402, 1.413, 15.017], [1.616, 3.095, 18.175], [5.043, 0.875, 17.331], [9.163, 9.148, 18.468], [1.434, 9.042, 22.388], [4.086, 4.772, 14.085], [2.936, 2.792, 19.18], [8.254, 6.305, 21.066], [5.303, 5.767, 14.586], [2.78, 5.688, 18.676], [1.871, 5.443, 14.42], [7.582, 9.437, 17.808], [5.688, 5.982, 16.394], [3.055, 7.765, 21.015], [1.279, 10.11, 20.084], [2.639, 3.845, 15.036], [8.593, 1.946, 18.512], [8.328, 4.149, 14.373], [3.064, 9.568, 16.358], [5.216, 6.404, 20.431], [4.896, 8.207, 17.734], [7.103, 5.351, 18.674], [1.225, 1.544, 17.745], [4.363, 8.556, 16.097], [9.789, 5.159, 14.152], [5.45, 2.106, 16.3], [8.761, 2.736, 14.873], [6.803, 10.054, 12.708], [1.82, 2.776, 14.244], [6.352, 3.249, 17.21], [1.954, 3.961, 16.659], [5.896, -0.068, 14.158]]}, "notes_on_the_results": {"note": "This is one small cell. Its step scatters from cell to cell by 0.6 to 1.2 V, depending on the layer, so only the mean of many is a prediction. A state's shares are as the DFT code divides it among the atoms, and another division would give other shares. In 27 of the 111 cells in the mean, cutting 3 bonds or fewer would part the two films. The other 84 have a mean shift of −0.61 ± 0.08 V."}, "run_times": ["melt and quench of 2 cells with the learned potential PET-MAD, 64 runs (186 atoms): 2,496 to 8,073 s each on 4 vCPUs (AMD EPYC, Intel Xeon).", "r²SCAN relaxation, 127 runs (186 atoms): 136 to 1,476 s each on 16 vCPUs (AMD EPYC, Intel Xeon).", "HSE06 single point, 4 runs (186 atoms): 783 to 1,793 s each on 16 vCPUs (AMD EPYC, Intel Xeon)."]}